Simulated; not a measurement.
{"material": "amorphous SiO₂/largely crystalline HfO₂ with an oxide layer of 50% B and 50% Mg", "family": "dipole layers between amorphous silica and largely crystalline hafnia", "design": {"dopant": "Mg", "codopant": "B", "share": 50}, "added_cations_1e14_per_cm2": {"B": 3.63, "Mg": 3.63}, "method": "Learned potentials made this structure. NEP89 quenched the two films, and PET-MAD relaxed them, and then, with every mass set to 25 u, melted the middle of the stack at 5000 K, held it at 3200 K for 4.5 ps, cooled it to 1400 K in 9 ps and then to 100 K, and relaxed it. r²SCAN at 500 eV (PAW, Γ point, dipole correction) then relaxed it for up to 12 steps, towards 0.12 eV/Å. Atoms tagged 0 stayed where the potentials put them, and those tagged 2 moved as one body. The undoped stacks' and crystalline oxides' values were calculated beforehand in the DFT code, with the same PAW files. A threshold shift is the vacuum step of a blank, which is the same stack with a layer of HfO₂, less this stack's.", "check_against_measurements": "This method missed its check: for six elements, differences between mean shifts were 0.32 V off, where 0.25 was allowed and predicting no change gives 0.44. That supports a large change's direction, and not its size. The other quantities are unchecked.", "limits": "There is no silicon channel, gate metal or fixed charge, and the layer was put at the interface by hand. The potentials have no explicit long-range electrostatics. PET-MAD's energies favour large dipoles more than r²SCAN's do, so it probably exaggerates differences between layers. The slab's free faces can set its gap. The melt's height is fixed by an assumed volume for each oxide, which the added thickness mostly repeats.", "note": "This is one small glass. Its step scatters from glass to glass by 0.6 to 1.2 V, depending on the layer, so only the mean of many is a prediction. A state's shares are as the DFT code divides it among the atoms, and another division would give other shares.", "zero_of_the_shifts": "The blank only adds HfO₂ to HfO₂, which should shift nothing, yet its vacuum step lies 0.26 ± 0.05 V from that of the stack with no layer, for an unknown cause. So the zero of these shifts is unsure by about that much, and those from the blank were mostly more negative than the measured ones. This layer's mean shift is negative from the blank and positive from the stack with no layer, so the calculation doesn't show which way it moves a threshold.", "threshold_shift_of_all_cells_V": {"mean": -0.23, "standard_error": 0.079, "cells": 127, "mean_from_the_stack_with_no_layer": 0.039}, "r2SCAN": {"vacuum_step_hafnia_less_silica_eV": -1.375, "slab_gap_eV": 3.863, "highest_filled_state_shares": {"O": 0.94, "Si": 0.01, "Hf": 0.04, "B": 0.0, "Mg": 0.01}, "lowest_empty_state_shares": {"O": 0.4, "Si": 0.03, "Hf": 0.56, "B": 0.01, "Mg": 0.0}, "threshold_shift_V": -0.624, "largest_force_left_eV_per_angstrom": 0.089, "dopants": {"B": {"effective_coordination_number": 2.68, "oxygen_bond_angstrom": 1.339, "share_of_its_oxygens_on_Si": 0.27, "share_of_its_oxygens_on_Hf": 0.64}, "Mg": {"effective_coordination_number": 4.3, "oxygen_bond_angstrom": 2.041, "share_of_its_oxygens_on_Si": 0.29, "share_of_its_oxygens_on_Hf": 0.71}}, "Si_O_Si_bridges": 41, "oxygens_on_one_Si": 14, "O_O_bonds": 0}, "HSE06_on_that_structure": {"vacuum_step_hafnia_less_silica_eV": -1.514, "slab_gap_eV": 4.983}, "structure_from_the_learned_potentials": {"cell_angstrom": [10.5, 10.5, 28.0], "elements": "O O O O Si O O Si O O O Si O O Si O O Si O O O O O O O O O O Si O Si O Si O O Si O Si O O O O Si O Si O O Si O O Si Si Si O O Si O O O O O Si Si O Si Si O Si Si Si O O O O O O O O O O O Hf Hf O Hf Hf O O O O O O O O O O O O O Hf O Hf O Hf O O O Hf O O O O Hf O O O O O Hf O Hf O Hf Hf Hf Hf Hf Hf Hf Hf O O O Hf Hf O O Hf O O O Hf O Hf B O O O O O O Mg Mg B O B O B Mg Mg O O", "tags": "101111010100111100110011010010011000100010010101010101110000000101001001112111112221212111222121222222121211122211112212112111112122122222221112111111111111111111", "positions_angstrom": [[1.017, 1.826, 9.897], [8.316, 8.392, 5.32], [3.75, 3.686, 11.529], [9.382, 9.591, 14.595], [0.24, 3.104, 10.594], [8.101, 4.011, 12.649], [6.318, 6.711, 5.142], [4.465, 2.212, 11.55], [1.421, 1.264, 5.396], [6.113, 10.297, 10.363], [6.534, 1.057, 5.821], [5.37, 5.598, 5.834], [3.636, 9.676, 9.946], [4.369, 5.248, 9.524], [9.74, 5.519, 15.501], [1.183, 4.448, 10.641], [9.181, 1.003, 5.462], [1.27, 0.757, 8.693], [5.652, 7.792, 11.058], [7.462, 9.137, 12.38], [0.269, 9.429, 5.596], [5.67, 9.144, 5.628], [8.151, 5.41, 15.923], [3.164, 7.558, 8.593], [2.613, 5.385, 7.437], [5.942, 4.993, 11.845], [7.86, 4.992, 7.998], [8.038, 2.604, 7.179], [4.496, 5.074, 11.13], [3.978, 0.631, 5.597], [2.709, 4.539, 6.052], [9.442, 6.105, 10.016], [2.445, 8.662, 9.529], [3.137, 3.019, 6.35], [5.168, 0.045, 7.894], [8.206, 8.943, 8.221], [1.262, 9.707, 9.15], [0.126, 0.5, 5.979], [1.202, 4.577, 5.46], [2.591, 0.856, 7.766], [3.67, 1.237, 12.553], [9.595, 8.329, 7.642], [6.825, 8.054, 5.903], [3.825, 6.409, 11.755], [2.78, 1.459, 6.265], [4.446, 1.665, 10.008], [8.992, 4.563, 5.658], [6.509, 3.811, 12.828], [10.44, 6.802, 5.668], [5.968, 2.432, 12.132], [10.389, 5.257, 6.141], [9.943, 8.502, 15.578], [3.793, 6.082, 8.277], [10.135, 4.534, 14.251], [9.468, 3.527, 9.657], [6.818, 8.957, 10.926], [3.939, 5.173, 5.165], [8.042, 10.459, 7.655], [7.034, 8.044, 7.532], [0.086, 0.824, 7.592], [4.993, 6.322, 7.234], [9.786, 8.22, 6.027], [7.77, 4.099, 6.648], [8.017, 8.724, 9.823], [9.235, 4.966, 8.867], [4.826, 0.175, 9.473], [6.305, 4.276, 5.99], [5.329, 0.082, 6.271], [9.368, 3.363, 13.405], [7.97, 1.132, 6.543], [10.423, 5.112, 7.775], [1.659, 7.763, 10.614], [0.789, 8.782, 16.424], [6.293, 1.707, 16.796], [5.864, 7.034, 22.804], [7.051, 7.392, 18.429], [7.244, 10.1, 18.862], [1.724, 3.32, 18.493], [8.77, 8.327, 16.766], [8.863, 2.327, 14.53], [8.627, 1.782, 21.042], [1.907, 8.779, 22.43], [4.493, 0.03, 21.331], [5.919, 9.056, 16.724], [9.741, 3.532, 21.331], [6.995, 7.219, 16.212], [5.905, 5.277, 20.848], [9.803, 3.807, 19.236], [5.428, 6.044, 16.496], [6.932, 7.987, 14.405], [8.306, 7.028, 22.856], [3.054, 0.03, 22.855], [3.378, 5.28, 21.043], [4.053, 3.924, 17.069], [0.614, 7.032, 22.802], [3.691, 9.681, 15.141], [5.864, 3.53, 22.806], [0.657, 8.778, 20.845], [3.055, 3.53, 22.858], [1.906, 5.28, 22.43], [8.306, 0.029, 22.854], [7.159, 8.779, 22.432], [3.0, 5.294, 14.417], [1.907, 1.778, 22.43], [9.65, 6.856, 19.197], [0.655, 5.28, 20.844], [3.652, 1.259, 16.432], [8.79, 8.72, 18.724], [6.942, 4.124, 18.18], [3.378, 1.781, 21.042], [8.629, 8.779, 21.041], [8.626, 5.281, 21.04], [5.366, 0.196, 15.784], [9.869, 10.384, 19.206], [3.394, 8.697, 17.91], [8.616, 1.914, 17.997], [8.306, 3.531, 22.858], [5.905, 1.772, 20.848], [0.597, 6.243, 11.083], [0.654, 1.771, 20.846], [2.986, 10.128, 13.396], [1.425, 0.21, 14.391], [7.158, 1.778, 22.432], [2.016, 10.351, 16.523], [5.454, 8.932, 18.677], [0.852, 5.124, 18.652], [3.413, 2.179, 18.192], [5.192, 5.019, 18.289], [4.492, 3.531, 21.334], [6.864, 1.624, 18.724], [3.055, 7.03, 22.856], [5.906, 8.778, 20.848], [4.788, 0.358, 19.032], [9.743, 0.031, 21.329], [7.158, 5.28, 22.432], [3.378, 8.78, 21.041], [0.614, 3.532, 22.8], [4.493, 7.032, 21.331], [5.865, 0.031, 22.804], [0.614, 0.03, 22.802], [0.404, 1.18, 16.596], [0.098, 1.734, 18.495], [4.679, 3.317, 19.324], [9.743, 7.031, 21.329], [3.213, 7.465, 18.427], [3.856, 8.605, 12.478], [2.228, 6.562, 18.411], [0.078, 5.188, 16.838], [2.005, 0.715, 18.413], [6.091, 3.849, 14.404], [4.449, 7.011, 19.119], [4.551, 4.66, 15.343], [10.072, 0.826, 14.854], [2.127, 5.809, 13.706], [6.38, 10.309, 14.154], [4.473, 7.642, 11.779], [10.32, 2.79, 12.166], [6.976, 9.155, 13.681], [8.324, 5.274, 18.963], [7.454, 3.251, 15.981], [10.003, 7.008, 14.937], [1.208, 6.329, 13.001]]}, "structure_after_r2SCAN": {"cell_angstrom": [10.5, 10.5, 28.0], "elements": "O O O O Si O O Si O O O Si O O Si O O Si O O O O O O O O O O Si O Si O Si O O Si O Si O O O O Si O Si O O Si O O Si Si Si O O Si O O O O O Si Si O Si Si O Si Si Si O O O O O O O O O O O Hf Hf O Hf Hf O O O O O O O O O O O O O Hf O Hf O Hf O O O Hf O O O O Hf O O O O O Hf O Hf O Hf Hf Hf Hf Hf Hf Hf Hf O O O Hf Hf O O Hf O O O Hf O Hf B O O O O O O Mg Mg B O B O B Mg Mg O O", "tags": "101111010100111100110011010010011000100010010101010101110000000101001001112111112221212111222121222222121211122211112212112111112122122222221112111111111111111111", "positions_angstrom": [[1.085, 1.863, 9.855], [8.316, 8.392, 5.32], [3.883, 3.649, 11.524], [9.613, 9.555, 14.425], [0.283, 3.108, 10.554], [8.274, 3.982, 12.544], [6.318, 6.711, 5.142], [4.619, 2.188, 11.517], [1.421, 1.264, 5.396], [6.134, 10.222, 10.345], [6.534, 1.057, 5.821], [5.37, 5.598, 5.834], [3.637, 9.664, 9.953], [4.392, 5.217, 9.489], [10.001, 5.467, 15.308], [1.172, 4.488, 10.694], [9.181, 1.003, 5.462], [1.27, 0.757, 8.693], [5.796, 7.696, 10.977], [7.634, 9.08, 12.278], [0.269, 9.429, 5.596], [5.67, 9.144, 5.628], [8.426, 5.332, 15.744], [3.183, 7.563, 8.591], [2.613, 5.385, 7.437], [6.097, 4.944, 11.716], [7.86, 4.992, 7.998], [8.038, 2.604, 7.179], [4.614, 5.024, 11.078], [3.978, 0.631, 5.597], [2.709, 4.539, 6.052], [9.438, 6.09, 10.026], [2.443, 8.649, 9.532], [3.137, 3.019, 6.35], [5.168, 0.045, 7.894], [8.206, 8.943, 8.221], [1.268, 9.714, 9.182], [0.126, 0.5, 5.979], [1.202, 4.577, 5.46], [2.591, 0.856, 7.766], [3.888, 1.222, 12.564], [9.595, 8.329, 7.642], [6.825, 8.054, 5.903], [3.97, 6.354, 11.735], [2.78, 1.459, 6.265], [4.51, 1.636, 9.987], [8.992, 4.563, 5.658], [6.683, 3.775, 12.707], [10.44, 6.802, 5.668], [6.154, 2.4, 11.998], [10.389, 5.257, 6.141], [10.167, 8.458, 15.403], [3.793, 6.082, 8.277], [10.368, 4.529, 14.01], [9.499, 3.52, 9.637], [6.904, 8.907, 10.877], [3.939, 5.173, 5.165], [8.042, 10.459, 7.655], [7.034, 8.044, 7.532], [0.086, 0.824, 7.592], [4.993, 6.322, 7.234], [9.786, 8.22, 6.027], [7.77, 4.099, 6.648], [8.105, 8.716, 9.8], [9.235, 4.966, 8.867], [4.849, 0.138, 9.473], [6.305, 4.276, 5.99], [5.329, 0.082, 6.271], [9.526, 3.318, 13.308], [7.97, 1.132, 6.543], [10.423, 5.112, 7.775], [1.655, 7.706, 10.581], [1.006, 8.702, 16.274], [6.514, 1.583, 16.685], [6.222, 6.871, 22.612], [7.37, 7.245, 18.256], [7.567, 9.929, 18.698], [2.018, 3.208, 18.303], [9.005, 8.258, 16.584], [9.07, 2.331, 14.489], [8.985, 1.619, 20.85], [2.265, 8.616, 22.238], [4.851, -0.132, 21.139], [6.196, 8.944, 16.568], [10.098, 3.369, 21.139], [7.262, 7.104, 16.054], [6.263, 5.114, 20.656], [10.11, 3.675, 19.035], [5.685, 5.958, 16.362], [7.153, 7.902, 14.27], [8.664, 6.865, 22.664], [3.412, -0.133, 22.663], [3.736, 5.118, 20.851], [4.319, 3.831, 16.926], [0.971, 6.869, 22.61], [3.906, 9.563, 15.032], [6.222, 3.367, 22.614], [1.014, 8.615, 20.653], [3.412, 3.367, 22.666], [2.264, 5.117, 22.238], [8.663, -0.134, 22.662], [7.517, 8.616, 22.24], [3.248, 5.319, 14.332], [2.265, 1.615, 22.238], [9.993, 6.691, 18.992], [1.013, 5.118, 20.652], [3.876, 1.183, 16.242], [9.128, 8.586, 18.542], [7.253, 4.058, 17.907], [3.735, 1.618, 20.85], [8.987, 8.616, 20.849], [8.984, 5.118, 20.848], [5.589, 0.086, 15.67], [10.194, 10.238, 19.015], [3.695, 8.55, 17.744], [8.88, 1.77, 17.858], [8.663, 3.368, 22.666], [6.263, 1.609, 20.656], [0.554, 6.258, 11.163], [1.012, 1.608, 20.654], [3.199, 10.073, 13.306], [1.628, 0.118, 14.264], [7.515, 1.615, 22.24], [2.263, 10.25, 16.384], [5.771, 8.766, 18.507], [1.142, 5.013, 18.437], [3.698, 2.086, 18.006], [5.496, 4.895, 18.126], [4.85, 3.368, 21.142], [7.134, 1.423, 18.58], [3.412, 6.867, 22.664], [6.263, 8.615, 20.656], [5.115, 0.185, 18.858], [10.101, -0.132, 21.137], [7.515, 5.117, 22.24], [3.735, 8.617, 20.849], [0.972, 3.369, 22.608], [4.85, 6.869, 21.14], [6.222, -0.132, 22.612], [0.971, -0.133, 22.61], [0.673, 1.108, 16.44], [0.373, 1.627, 18.327], [5.058, 3.133, 19.127], [10.101, 6.868, 21.137], [3.528, 7.318, 18.246], [4.049, 8.559, 12.388], [2.549, 6.41, 18.227], [0.381, 5.098, 16.606], [2.293, 0.602, 18.248], [6.281, 3.801, 14.278], [4.761, 6.858, 18.941], [4.765, 4.609, 15.217], [10.3, 0.796, 14.721], [2.418, 5.882, 13.605], [6.58, 10.241, 14.038], [4.632, 7.569, 11.714], [10.417, 2.654, 12.091], [7.174, 9.083, 13.577], [8.634, 5.146, 18.769], [7.684, 3.195, 15.929], [10.207, 6.967, 14.752], [1.483, 6.446, 12.964]]}, "run_times": ["melt and quench of 2 cells with the learned potential PET-MAD, 64 runs (162 atoms): 2,674 to 4,575 s each on 4 vCPUs (AMD EPYC, Intel Xeon).", "r²SCAN relaxation, 128 runs (162 atoms): 99 to 1,332 s each on 16 vCPUs (AMD EPYC, Intel Xeon).", "HSE06 single point, 4 runs (162 atoms): 365 to 832 s each on 16 vCPUs (AMD EPYC, Intel Xeon)."]}